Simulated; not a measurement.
{"formula": "LiPbYCl6", "space_group": "P-31c", "property": "refractive index and optical absorption", "method": {"name": "r²SCAN+rVV10 by independent particles, moved to HSE06's gap, without excitons, local fields, phonons or spin–orbit coupling", "program": "dft", "known_error": "In our tests on 54 crystals with direct gaps over 1.2 eV, it missed the refractive index measured below the gap by 3% on average, while Abbe numbers were about a quarter too high, and absorption near the edge was often only half the measured."}, "notes": ["If p, d or f levels of Pb form a band edge, spin–orbit coupling mixes them, which can shrink the spread between polarisations.", "The onsets share the error of HSE06's gap. In our tests on ten halides of Tl or Pb, HSE06 without spin–orbit coupling missed the measured gap by 0.3 eV on average, either way.", "In our tests on five halides of Tl or Pb, HSE06's gap with the coupling was 0.4 to 1.0 eV narrower than the measured one.", "The remaining notes are on the crystal's structure and ground state.", "The gap of a halide in r²SCAN+rVV10 is typically 25 to 35% too narrow, by our tests.", "With spin–orbit coupling a gap in r²SCAN+rVV10 is usually too narrow, so it needn't be nearer the real one than the gap without."], "caution": "Some of these results are doubtful; see the notes after them.", "values": {"refractive_index_at_long_wavelengths": 1.87, "electronic_permittivity": 3.5, "refractive_index_at_589_nm": 1.92, "refractive_index_at_589_nm_by_polarisation": {"across c": 1.92, "along c": 1.91}, "birefringence_at_long_wavelengths": 0.007, "birefringence_at_589_nm": 0.006, "abbe_number": 27, "onset_of_direct_absorption_at_1_per_μm_eV": 5.16, "onset_above_band_gap_eV": 0.22, "onset_of_direct_absorption_at_10_per_μm_eV": 5.31, "direct_absorption_at_589_nm_per_μm": 0, "efficiency_of_an_ideal_solar_cell_0.5_μm_thick_by_direct_absorption_percent": 0.0}, "structure": {"cell": {"a": 6.656, "c": 12.399}, "sites": [["Li", "2c", "1/3", "2/3", 0.25], ["Pb", "2b", 0, 0, 0], ["Y", "2d", "2/3", "1/3", 0.25], ["Cl", "12i", 0.0091, 0.3633, 0.1313]], "relaxed_in": "r²SCAN+rVV10", "starting_structure": "a calculated one from the Alexandria database"}, "ground_state": {"method": "r²SCAN+rVV10", "program": "dft", "energy_above_hull_meV_per_atom": 24, "magnetic_order": "none"}, "notes_on_the_results": {"notes": ["Every transition is moved up by 0.63 eV, which makes the least direct gap 5.14 eV, as in HSE06. The band gap in HSE06 is 4.95 eV, and without phonons nothing is absorbed between the two.", "The transition across r²SCAN+rVV10's least direct gap, at Γ, is allowed: its Kane energy 2|p|²/m is 2.43 eV, as a mean over polarisations (3.6 across c and 0.00 along c). That is summed over the 2 transitions within about 0.03 eV of the lowest.", "Some polarisation reaches 1 per μm at 5.15 eV, and at 5.31 eV all of them do, a spread of 0.16 eV. By axis, it is first reached at 5.15 eV across c and 5.31 eV along c.", "Up to 12 eV, the mean ε₂, smoothed by 0.1 eV, has peaks of 3.9 at 5.6 eV and 6.0 at 6.8 eV.", "Spin–orbit coupling, which is left out, narrows the least direct gap by 0.95 eV, and may move the onsets by as much."]}, "run_times": {"this_property": ["HSE06 single point with band energies (18 atoms, 12 k-points, bands at 5 k-points): 25 s on 16 vCPUs (Intel Xeon).", "r²SCAN+rVV10 single point with independent-particle optics (18 atoms, 48 k-points, 166 bands, k·p interpolation between the k-points): 85 s on 4 vCPUs (Intel Xeon).", "r²SCAN+rVV10 single point with independent-particle optics (18 atoms, 48 k-points, 1 k-point for the optics, 58 empty bands): 43 s on 4 vCPUs (Intel Xeon).", "Together these used 15 vCPU-minutes."]}}